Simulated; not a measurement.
{"formula": "Y7In3N2", "space_group": "Cmmm", "property": "surface energy and work function", "of": {"face": "(1 1 0)", "terminations": ["In, with Y at 0.44 Å beneath it as cut", "Y, with YN at 0.48 Å, Y at 0.95 Å and YN at 1.41 Å beneath it as cut"]}, "method": {"name": "r²SCAN on a slab", "program": "dft", "known_error": "In our r²SCAN tests, work functions were 0.2 eV too low on average and up to 0.7 (37 faces of 16 crystals), and five elements' mean surface energies within 21% of measurement; compounds' are untested."}, "notes": ["The surface stress is rough: in our test on one face of a metal, it went from 0.8 to 1.9 N/m with the mesh and the thickness.", "The cut breaks 20.5 Y–In (3.38 to 3.52 Å), 15.3 Y–Y (3.38 to 3.47 Å), 3.4 Y–N (2.42 Å) and 1.7 In–In (3.67 Å) bonds per nm², for the two new faces together.", "The slab's two sides differ, so its energy and stress are their means, and any pair of numbers is in the order of the terminations.", "The slab is bare and stoichiometric. A learned potential (PET-OMat) chose its cut and starting positions, from which r²SCAN relaxed it, with its middle held. A reconstruction may have been missed, and no other thickness was tried."], "structure": {"cell": {"a": 4.84, "b": 24.372, "c": 4.721}, "sites": [["Y", "2a", 0, 0, 0], ["Y", "4i", 0, 0.1992, 0], ["Y", "4i", 0, 0.398, 0], ["Y", "4j", 0, 0.0969, 0.5], ["In", "2c", 0.5, 0, 0.5], ["In", "4j", 0, 0.3065, 0.5], ["N", "4i", 0, 0.099, 0]], "relaxed_in": "r²SCAN", "starting_structure": "a calculated one from the Alexandria database", "slab": {"atoms": 36, "thickness_A": 14.2, "surface_cell": {"a": 4.72, "b": 12.42, "gamma": 90.0}}}, "values": {"mean_surface_energy_J_per_m2": 1.27, "work_function_eV": [3.34, 3.04], "mean_tensile_surface_stress_averaged_over_directions_N_per_m": 1.2, "outer_atoms_move_out_from_slab_middle_A": [{"In": -0.33}, {"Y": 0.01}]}, "ground_state": {"method": "r²SCAN", "program": "dft", "energy_above_hull_meV_per_atom": 39, "magnetic_order": "none"}, "notes_on_the_results": {"notes": ["Another cut of this face gives 1.2 J/m², as the mean of its two sides.", "Another cut of this face gives 1.25 J/m²."]}, "run_times": {"this_property": ["The learned potential PET-OMat, first guess at the structure, which DFT may not use (12 atoms): 8 s on 4 vCPUs (Intel Xeon).", "The learned potential PET-OMat, screening and relaxations of candidate slabs, 3 runs (at most 112 atoms): from 36 s (1 face) to 3.8 min (15 faces) on 16 vCPUs (AMD EPYC), summing to 5.5 min.", "r²SCAN relaxation in a fixed cell, 5 runs (cell with vacuum): from 9 s (12 atoms, 64 k-points, 4 steps) to 6.0 min (72 atoms, 12 k-points, 6 steps) on 16 vCPUs, summing to 13 min.", "r²SCAN single point (12 atoms, 144 k-points, cell with vacuum): 36 s on 4 vCPUs (Intel Xeon Platinum 8488C).", "r²SCAN single point, 9 runs: from 41 s (12 atoms, 864 k-points) to 3.5 min (72 atoms, 36 k-points, cell with vacuum) on 16 vCPUs, summing to 15 min.", "Together these used 9.1 vCPU-hours.", "These runs were for 5 cuts of its faces together."]}}